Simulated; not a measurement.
{"formula": "SrCaIr2", "space_group": "Amm2", "property": "plasma frequency and Fermi velocity", "method": {"name": "r²SCAN", "program": "The DFT code and BoltzTraP2 26.3.1", "known_error": "In our tests on 28 metals, its plasma frequencies missed the measured ones by 13% in the median and were mostly too high, most of all in the magnets Fe and FeSn, at 1.7 and 2.6 times the measured."}, "notes": ["BoltzTraP2 interpolated the bands from 323 irreducible k-points. The sums over the Fermi surface are at 300 K, without spin–orbit coupling. The plasma frequency is Drude's, unscreened. All electrons are taken to have one mean free path λ, which isn't calculated. Correlations that make electrons heavier are left out."], "values": {"plasma_frequency_eV": 3.41, "rms_fermi_velocity_1e5_m_per_s": 5.13, "resistivity_times_mean_free_path_1e-16_ohm_m2": 22.0, "lowest_plasma_frequency_eV": 2.81, "highest_plasma_frequency_eV": 4.0, "resistivity_times_mean_free_path_along_best_axis_1e-16_ohm_m2": 16.4, "resistivity_times_mean_free_path_along_worst_axis_1e-16_ohm_m2": 32.6}, "structure": {"cell": {"a": 4.501, "b": 4.659, "c": 10.048}, "sites": [["Sr", "2a", 0, 0, 0], ["Ca", "2b", 0.5, 0, 0.2907], ["Ir", "2a", 0, 0, 0.6919], ["Ir", "2b", 0.5, 0, 0.6128]], "relaxed_in": "r²SCAN", "starting_structure": "a calculated one from the Alexandria database"}, "ground_state": {"method": "r²SCAN", "program": "dft", "energy_above_hull_meV_per_atom": 72, "magnetic_order": "none"}, "notes_on_the_results": {"notes": ["The plasma frequency is 4.00 eV along a, 3.32 along c and 2.81 along b, with a root mean square of 3.41. On their own k-mesh, these sums have 0.45 states per eV and atom at the Fermi level.", "The resistivity times λ is 16.4 × 10⁻¹⁶ Ω m² along a, 22.4 along c and 32.6 along b, with a harmonic mean of 22.0."]}, "run_times": {"this_property": ["r²SCAN single point with band energies, 3 runs (4 atoms, 420 k-points): from 22 s (bands at 125 k-points) to 38 s (bands at 320 k-points) on 4 vCPUs, summing to 94 s.", "BoltzTraP2, band interpolation and Boltzmann transport, 2 runs (4 atoms, 2 bands): 4 s (125 irreducible k-points) and 5 s (323 irreducible k-points) on 4 vCPUs (AMD EPYC).", "Together these used 6.9 vCPU-minutes."]}}